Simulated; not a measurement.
{"formula": "Mn3Al2Si3O12", "space_group": "Ia-3d", "property": "relaxed structure and ground state", "method": {"name": "r²SCAN+rVV10", "program": "dft", "in_general": "The crystal is relaxed with density functional theory in a plane-wave PAW code, using r²SCAN+rVV10, with spin. That is r²SCAN, a meta-GGA functional, with the nonlocal rVV10 term for dispersion forces. DFT starts from a learned potential's guess (PET-MAD or PET-OMat) where that lies near the starting structure, and from the starting structure too where the guess goes far. A few collinear magnetic orders are tried wherever a moment survives, and the relaxation keeps the starting symmetry unless such an order lowers it. All this is at 0 K, for perfectly ordered crystals, without zero-point energy, spin–orbit coupling or a Hubbard U."}, "structure": {"cell": {"a": 11.58}, "sites": [["Mn", "24c", 0.125, 0, 0.25], ["Al", "16a", 0, 0, 0], ["Si", "24d", 0.375, 0, 0.25], ["O", "96h", 0.035, 0.0483, 0.6522]], "relaxed_in": "r²SCAN+rVV10", "starting_structure": "a measured one from the Crystallography Open Database", "before_relaxation": {"space_group": "Ia-3d", "cell": {"a": 11.615}, "sites": [["Mn", "24c", 0.125, 0, 0.25], ["Al", "16a", 0, 0, 0], ["Si", "24d", 0.375, 0, 0.25], ["O", "96h", 0.0348, 0.0479, 0.6523]]}}, "values": {"volume_Å3_per_atom": 9.7, "density_g_per_cm3": 4.24, "formation_energy_eV_per_atom": -2.85, "cohesive_energy_eV_per_atom": 6.18, "band_gap_eV": 3.65, "least_direct_gap_eV": 3.69, "magnetic_order": "antiferromagnetic", "net_spin_moment_μB_per_formula_unit": 0.0, "largest_atomic_spin_moment_μB": 4.31}, "measured": ["Measured at 298 K: a = 11.615 Å (Rodehorst et al., American Mineralogist 87, 542, 2002; COD 9002692). The relaxed volume is 0.9% smaller. In the measured cell, the relaxed fractional coordinates put every atom within 0.01 Å of its measured place."], "notes_on_the_results": {"notes": ["Relaxed Mn₃Al₂Si₃O₁₂: space group Ia-3d, 80 atoms in the primitive cell, 9.70 Å³ per atom, 4.24 g/cm³", "Neighbours: Mn has 8 O (4 at 2.24 and 4 at 2.39 Å). Al has 6 O at 1.89 Å [AlO₆ octahedron]. Si has 4 O at 1.64 Å [SiO₄ tetrahedron, angles 101 to 114°]. O has 1 Si at 1.64 Å, 1 Al at 1.89 Å (Si–O–Al 133°) and 2 Mn at 2.24 and 2.39 Å. The shortest Mn–Si distance is 2.89 Å, Mn–Al 3.24 Å, Al–Si 3.24 Å, Mn–Mn 3.55 Å and Si–Si 3.55 Å.", "Formation energy: −2.850 eV per atom, from antiferromagnetic δ-Mn (space group Im-3m, lower in r²SCAN+rVV10 than its usual form), fcc Al (space group Fm-3m), Si (space group Fd-3m) and O₂ molecules.", "Magnetism: antiferromagnetic, with no net moment. Spins are opposed in 2/3 of the Mn–Mn pairs at 3.55 Å. The moments within atomic spheres, whose radii are about 0.4 of each atom's shortest bond and so grow with it, are Mn ±4.31; O ±0.04 and 0.00 μB.", "This is the lowest state found from 21 collinear starts. On the structure relaxed from parallel spins, rougher runs with fewer k-points give the states these energies in meV per Mn, by the share of Mn–Mn pairs that are opposed: this order (2/3 at 3.55 Å, 1/3 at 5.42 Å, 2/3 at 5.79 Å and 2/3 at 6.47 Å), −6.7; 2/3 at 3.55 Å, 1/3 at 5.42 Å, all at 5.79 Å and half at 6.47 Å, −6.7; 2/3 at 3.55 Å, 5/12 at 5.42 Å, 2/3 at 5.79 Å and half at 6.47 Å, −6.1; 2/3 at 3.55 Å, 1/3 at 5.42 Å, 2/3 at 5.79 Å and 1/3 at 6.47 Å, −6.1; parallel, 0. With the full k-points, and relaxed only where that promised a gain, this state lies 6.7 meV per Mn below parallel spins. Relaxing this order promised next to no gain, so its structure is the one to which the parallel start relaxed. The list leaves out further states, from −5.7 up.", "Band gap (r²SCAN+rVV10): 3.65 eV, indirect, from H to Γ. The least direct gap is 3.69 eV, at Γ."]}, "run_times": {"this_calculation": ["The learned potential PET-OMat, first guess at the structure, which DFT may not use (80 atoms): 19 s on 4 vCPUs (Intel Xeon).", "r²SCAN+rVV10 single point, 26 runs (spin-polarised): from 10 s (80 atoms, 2×2×2 k-mesh, light settings) to 77 s (80 atoms, 4×4×4 k-mesh) on 16 vCPUs, summing to 9.8 min.", "r²SCAN+rVV10 relaxation (80 atoms, 3×3×3 k-mesh, spin-polarised, 6 steps): 29 s on 16 vCPUs (AMD EPYC).", "r²SCAN+rVV10 single point with band energies, 2 runs (80 atoms, 4×4×4 k-mesh, spin-polarised): 88 s (bands at 14 k-points) and 1.8 min (bands at 17 k-points) on 16 vCPUs (AMD EPYC).", "Together these used 3.6 vCPU-hours."]}}